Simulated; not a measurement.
{"formula": "LiEuPSe4", "space_group": "Ama2", "property": "relaxed structure and ground state", "method": {"name": "PBE", "program": "VASP 6.6.1", "in_general": "The crystal is relaxed with density functional theory in VASP, a plane-wave PAW code, using PBE, a GGA functional, with spin. DFT starts from a learned potential's guess (PET-MAD or PET-OMat) where that lies near the starting structure, and from the starting structure too where the guess goes far. A few collinear magnetic orders are tried wherever a moment survives, and the relaxation keeps the starting symmetry unless such an order lowers it. All this is at 0 K, for perfectly ordered crystals, without zero-point energy, spin–orbit coupling, a Hubbard U or long-range dispersion forces. VASP gives the energies, forces and stresses, and our own optimiser moves the atoms and the cell, with the stress corrected for the finite cutoff.", "caveats": ["The ground state's runs didn't search the filling of the open d or f shell, so a state of lower energy, perhaps with a gap, may have been missed."]}, "caution": "Some of these results are doubtful; see the notes after them.", "structure": {"cell": {"a": 9.767, "b": 9.941, "c": 7.529}, "sites": [["Li", "4a", 0, 0, 0], ["Eu", "4a", 0, 0, 0.4703], ["P", "4b", 0.25, 0.2103, 0.986], ["Se", "4b", 0.25, 0.0238, 0.1615], ["Se", "4b", 0.25, 0.3946, 0.1577], ["Se", "8c", 0.0567, 0.2095, 0.8224]], "relaxed_in": "PBE", "starting_structure": "a calculated one from the Materials Project", "before_relaxation": {"space_group": "Ama2", "cell": {"a": 9.713, "b": 10.012, "c": 7.593}, "sites": [["Li", "4a", 0, 0, 0], ["Eu", "4a", 0, 0, 0.4746], ["P", "4b", 0.25, 0.2159, 0.9989], ["Se", "4b", 0.25, 0.0291, 0.1695], ["Se", "4b", 0.25, 0.3995, 0.1691], ["Se", "8c", 0.0569, 0.213, 0.8348]]}}, "values": {"volume_Å3_per_atom": 26.11, "density_g_per_cm3": 4.6, "formation_energy_eV_per_atom": -0.904, "band_gap_eV": 0.08, "least_direct_gap_eV": 0.08, "magnetic_order": "antiferromagnetic", "net_spin_moment_μB_per_formula_unit": 0.0, "largest_atomic_spin_moment_μB": 6.75}, "notes_on_the_results": {"notes": ["Relaxed LiEuPSe₄: space group Ama2, 14 atoms in the primitive cell, 26.11 Å³ per atom, 4.60 g/cm³", "Neighbours: Li has 4 Se (2 at 2.54 and 2 at 2.74 Å) and 1 Eu at 3.54 Å [LiSe₄, with angles of 88, 116, 120 and 127°]. Eu has 8 Se at 3.01 to 3.42 Å and 1 Li at 3.54 Å. P has 4 Se (1 at 2.24, 2 at 2.25 and 1 at 2.28 Å). Se1 has 1 P at 2.28 Å, 2 Li at 2.74 Å and 2 Eu at 3.38 Å. Se2 has 1 P at 2.24 Å and 2 Eu at 3.01 Å. Se3 has 1 P at 2.25 Å, 1 Li at 2.54 Å and 2 Eu at 3.14 and 3.42 Å. The shortest Eu–P distance is 3.78 Å.", "Formation energy: −0.904 eV per atom, from bcc Li (space group Im-3m), bcc Eu (space group Im-3m, antiferromagnetic in PBE), black P (space group Cmce; measured enthalpies usually start from red P or else from white P, which lies higher) and trigonal Se (space group P3_121).", "Magnetism: undecided, since the lowest states are too close to rank with confidence. One has a net moment of 6.9 μB per formula unit, and the results here are for another, which is antiferromagnetic, with no net moment. Spins are opposed in all of the Eu–Eu pairs at 4.88 Å and in none at 6.24 Å. The spins form alternating (100) layers, 4.9 Å apart. The pairs that Se bridges at over 140° are Eu–Se–Eu at 6.24 Å (144°), all parallel. The moments within atomic spheres, whose radii are about 0.4 of each atom's shortest bond and so grow with it, are Eu ±6.75 μB.", "This is the lowest state found from nine collinear starts. On the structure relaxed from parallel spins, rougher runs with fewer k-points give the states these energies in meV per Eu, by the share of Eu–Eu pairs that are opposed: none at 4.88 Å and all at 6.24 Å, −5.3; this order (all at 4.88 Å and none at 6.24 Å), −5.0; half at 4.88 Å and half at 6.24 Å, −4.4; half at 4.88 Å and all at 6.24 Å, −4.3; parallel, 0. With the full k-points, and relaxed only where that promised a gain, this state lies 3.9 meV per Eu below parallel spins. Relaxing this order promised next to no gain, so its structure is the one to which the parallel start relaxed. The order that is lowest in the list has no final run to set against this one, so the pattern of the opposed spins is in doubt. The list leaves out further states, from −3.3 up.", "Band gap (PBE): 0.08 eV, direct, at the zone-boundary point k = (0, 1, 0). The valence bands are as high at a point near k = (0.44, 0.1, 0.29), to within 0.01 eV. But PBE puts europium's filled 4f states too high, so the real gap may be much wider. Here k is in the reciprocal axes of the conventional cell."], "on_the_method": {"caveats": ["The valence bands are as high at a point near k = (0.44, 0.1, 0.29), to within 0.01 eV. But PBE puts europium's filled 4f states too high, so the real gap may be much wider.", "Relaxing this order promised next to no gain, so its structure is the one to which the parallel start relaxed. The order that is lowest in the list has no final run to set against this one, so the pattern of the opposed spins is in doubt."]}}, "run_times": {"this_calculation": ["VASP, PBE single point, 9 runs (14 atoms, spin-polarised): from 66 s (16 k-points, light settings) to 5.2 min (144 k-points) on 16 vCPUs, summing to 26 min.", "VASP, PBE single point, 7 runs (28 atoms, spin-polarised, light settings): from 5.0 min (48 k-points) to 23 min (50 k-points) on 32 vCPUs, summing to 82 min.", "The learned potential PET-OMat, finite-difference Hessian to precondition DFT's relaxation (14 atoms): 12 s on 4 vCPUs (Intel Xeon).", "VASP, PBE relaxation (14 atoms, 63 k-points, spin-polarised, 4 steps): 5.5 min on 16 vCPUs (AMD EPYC).", "VASP, PBE single point with band energies (14 atoms, 144 k-points, bands at 176 k-points, spin-polarised): 20 min on 16 vCPUs (AMD EPYC).", "Together these used 57 vCPU-hours."]}}